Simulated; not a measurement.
{"formula": "TiCoAs", "space_group": "F-43m", "property": "surface energy and band edges", "of": {"face": "(1 0 0)", "termination": "half a plane of Co, with TiAs at 1.39 Å beneath it as cut"}, "method": {"name": "r²SCAN on a slab, with HSE06 for the band edges that are marked so", "program": "dft", "known_error": "In our tests on ten faces, ionisation energies were on average 0.4 eV off in HSE06 and 0.8 in r²SCAN, and up to 1.1 and 1.7 too low (MgO), and seven faces' affinities 0.3 and 0.4 eV off on average, and up to 0.9 and 1.2; the surface energy is untested."}, "notes": ["The slab has no spin, so any moment that Co would take up at the face is left out.", "The band edges given are the crystal's own.", "The surface stress is rough: in our test on one face of a metal, it went from 0.8 to 1.9 N/m with the mesh and the thickness.", "The cut leaves half of one plane on each side, and a face that ends in a whole plane can have very different values.", "The cut breaks 12.9 Co–As (2.41 Å), 12.9 Ti–As (2.78 Å) and 12.9 Ti–Co (2.41 Å) bonds per nm², for the two new faces together.", "The slab is bare and stoichiometric. A learned potential (PET-OMat) chose its cut and starting positions, from which r²SCAN relaxed it, with its middle held. A reconstruction may have been missed.", "The remaining notes are on the crystal's structure and ground state.", "The gap in r²SCAN is typically 20 to 30% too narrow, by our tests."], "caution": "Some of these results are doubtful; see the notes after them.", "values": {"surface_energy_J_per_m2": 2.4, "ionisation_energy_eV": 4.44, "electron_affinity_eV": 2.98, "ionisation_energy_hse06_eV": 4.41, "electron_affinity_hse06_eV": 2.66, "work_function_eV": 3.55, "gap_at_face_eV": 0.0, "tensile_surface_stress_averaged_over_directions_N_per_m": 2.0, "outer_atoms_move_out_from_slab_middle_A": {"Co": -0.25}}, "structure": {"cell": {"a": 5.566}, "sites": [["Ti", "4a", 0, 0, 0], ["Co", "4c", 0.25, 0.25, 0.25], ["As", "4b", 0.5, 0.5, 0.5]], "relaxed_in": "r²SCAN", "starting_structure": "a calculated one from the Open Quantum Materials Database", "slab": {"atoms": 48, "thickness_A": 22.3, "surface_cell": {"a": 5.57, "b": 5.57, "gamma": 90.0}}}, "ground_state": {"method": "r²SCAN", "program": "dft", "energy_above_hull_meV_per_atom": 0, "magnetic_order": "none"}, "notes_on_the_results": {"notes": ["The face has states of its own at the Fermi level. Moments or a larger reconstruction could open a gap and lower the energy.", "HSE06 was run on a mesh that is coarse for a slab with no gap, so its band edges are less sure."]}, "run_times": {"this_property": ["The learned potential PET-OMat, first guess at the structure, which DFT may not use (3 atoms): 9 s on 4 vCPUs (AMD EPYC).", "The learned potential PET-OMat, screening and relaxations of candidate slabs, 3 runs (at most 128 atoms): from 28 s (1 face) to 62 s (7 faces) on 16 vCPUs, summing to 2.0 min.", "r²SCAN single point, 14 runs: from 5 s (3 atoms, 288 k-points) to 67 s (24 atoms, 48 k-points, cell with vacuum) on 4 vCPUs (Intel Xeon), summing to 7.8 min.", "r²SCAN single point, 6 runs (cell with vacuum): from 28 s (21 atoms, 196 k-points) to 1.8 min (48 atoms, 100 k-points) on 16 vCPUs (Intel Xeon), summing to 5.6 min.", "r²SCAN relaxation in a fixed cell (15 atoms, 25 k-points, cell with vacuum, 4 steps): 19 s on 4 vCPUs (Intel Xeon).", "r²SCAN relaxation in a fixed cell, 7 runs (cell with vacuum): from 19 s (15 atoms, 100 k-points, 3 steps) to 76 s (48 atoms, 49 k-points, 3 steps) on 16 vCPUs (Intel Xeon), summing to 3.8 min.", "HSE06 single point with band energies (3 atoms, 7×7×7 k-mesh, bands at 6 k-points): 6 s on 16 vCPUs (Intel Xeon).", "r²SCAN single point with band energies, 2 runs (3 atoms, bands at 1 k-point): 3 s (7×7×7 k-mesh) and 3 s (6×6×6 k-mesh) on 4 vCPUs (Intel Xeon).", "r²SCAN single point with band energies, 2 runs (cell with vacuum): 2.0 min (33 atoms, 48 k-points, bands at 33 k-points) and 2.7 min (48 atoms, 100 k-points, bands at 17 k-points) on 16 vCPUs (Intel Xeon).", "HSE06 single point, 3 runs (cell with vacuum): from 48 s (24 atoms, 15 k-points) to 4.4 min (36 atoms, 16 k-points) on 16 vCPUs, summing to 6.5 min.", "Together these used 6.6 vCPU-hours.", "These runs were for 4 cuts of its faces together."]}}